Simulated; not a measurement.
{"formula": "Ba2Pt4Ga3Al", "space_group": "P-4m2", "property": "orbital make-up of the electronic states", "method": {"name": "r²SCAN, with Löwdin's projections of the states", "program": "our DFT code", "known_error": "In our tests on 61 crystals, our DFT code and VASP agreed within 0.05 eV on a centre and 1 point on a share nine times in ten, but another choice of orbitals often changes a share by 10 to 60% of itself, and typically moves a centre by 0.1 eV, or by 0.3 for an early metal's d and 0.7 for a metal's p."}, "notes": ["Our DFT code projects the states on free atoms' orbitals, made orthogonal by Löwdin's method, and our own script averages over energy, so counts and shares are approximate.", "A shell's centre is the mean energy of the middle 80% of its filled states, over all its element's atoms, and its marks are the means around their 10% and 90% points. Its count includes its share of the bonds, so a formally empty shell has one too.", "Energies are from the Fermi level, and states are counted down to −12 eV, or −17 for Ba 5p, Ga 4s, Ga 4p and Al 3p. A shell may have gaps between its marks, so its centre is a mean and needn't be a level. Weight in a distant band can pull a mark far out, and the centre too.", "Densities of states are of both spins, and are converged to about 5%, except beside narrow peaks and in dips. Those at the Fermi level are averaged over about 0.1 eV, so beside a steep edge they take in its tail.", "The rest of the states lies in shells that aren't named, such as most elements' outer s, or in no orbital, as between the atoms. Most metals' empty p shells aren't projected on, so their neighbours' counts and shares take in part of that weight.", "The empty d shell of Ba is projected on for the shares, and not for the counts.", "The d shell of Ba is wide enough to take in part of the neighbours' states, so its weight at the Fermi level can be too high.", "These states are calculated without spin–orbit coupling, which would split Ba 5p and Pt 5d."], "values": {"filled_shells": {"Ba 5p": {"electrons_per_atom": 5.9, "centre_eV": -13.3, "lower_mark_eV": -13.5, "upper_mark_eV": -11.8}, "Pt 5d": {"electrons_per_atom": 9.1, "centre_eV": -3.42, "lower_mark_eV": -4.9, "upper_mark_eV": -2.1}, "Ga 4s": {"electrons_per_atom": 1.4, "centre_eV": -6.53, "lower_mark_eV": -8.5, "upper_mark_eV": -1.3}, "Ga 4p": {"electrons_per_atom": 2.2, "centre_eV": -3.33, "lower_mark_eV": -7.5, "upper_mark_eV": -0.5}, "Al 3p": {"electrons_per_atom": 2.0, "centre_eV": -3.56, "lower_mark_eV": -8.6, "upper_mark_eV": -0.3}}, "states_at_the_fermi_level_per_eV_per_atom": 0.49, "mean_states_per_eV_per_atom_in_ranges_from_the_fermi_level": {"−1.5 to 0 eV": 0.38, "−0.3 to 0 eV": 0.53, "0 to 0.3 eV": 0.53, "0 to 1.5 eV": 0.5}, "shares_at_the_fermi_level_percent": {"Ga 4p": 27, "Pt 5d": 26, "Ba 5d": 18, "Al 3p": 12, "Ga 4s": 5, "the rest": 12}, "states_at_the_fermi_level_per_eV_per_atom_of_its_element": {"Ba 5d": 0.44, "Pt 5d": 0.32, "Ga 4s": 0.086, "Ga 4p": 0.43, "Al 3p": 0.57}}, "structure": {"cell": {"a": 4.459, "c": 10.567}, "sites": [["Ba", "2g", 0, 0.5, 0.245], ["Pt", "1a", 0, 0, 0], ["Pt", "1b", 0.5, 0.5, 0], ["Pt", "2g", 0, 0.5, 0.6234], ["Ga", "1c", 0.5, 0.5, 0.5], ["Ga", "2g", 0, 0.5, 0.8811], ["Al", "1d", 0, 0, 0.5]], "relaxed_in": "r²SCAN", "starting_structure": "a calculated one from the Alexandria database"}, "ground_state": {"method": "r²SCAN", "program": "our DFT code", "energy_above_hull_meV_per_atom": 66, "magnetic_order": "none"}, "notes_on_the_results": {"notes": ["Within 1.5 eV of the Fermi level the density of states, per eV and atom and averaged over about 0.1 eV, is highest (0.62) at +0.35 eV. Within 1.5 eV of the Fermi level it is lowest (0.23) at −1.10 eV."]}, "run_times": {"this_property": ["Our DFT code, r²SCAN single point with density of states, 2 runs (10 atoms, 256 k-points, 1,575-point k-mesh for the density of states): 37 to 38 s each on 16 vCPUs (AMD EPYC).", "Of these, the runs added for the analysis of the shells (methods run: r²SCAN) used 9.9 vCPU-minutes.", "Of these, the runs added for the analysis of the Fermi level (methods run: r²SCAN) used 10 vCPU-minutes.", "A calculation may also rest on runs that weren't added for it."]}}